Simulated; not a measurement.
{"material": "amorphous SiO₂/largely crystalline HfO₂ with an oxide layer of 75% In and 25% Ho", "family": "dipole layers between amorphous silica and largely crystalline hafnia", "design": {"dopant": "Ho", "codopant": "In", "share": 75}, "added_cations_1e14_per_cm2": {"Ho": 1.81, "In": 5.44}, "method": "Learned potentials made this structure. NEP89 quenched the two films, and PET-MAD relaxed them, and then, with every mass set to 25 u, melted the middle of the stack at 5000 K, held it at 3200 K for 4.5 ps, cooled it to 1400 K in 9 ps and then to 100 K, and relaxed it. r²SCAN in our DFT code at 500 eV (PAW, Γ point, dipole correction) then relaxed it for up to 12 steps, towards 0.12 eV/Å. Atoms tagged 0 stayed where the potentials put them, and those tagged 2 moved as one body. The undoped stacks' and crystalline oxides' values were calculated beforehand in our DFT code, with the same PAW files. A threshold shift is the vacuum step of a blank, which is the same stack with a layer of HfO₂, less this stack's. The learned potential is poor for open 4f shells, so it melted Y in place of Ho, and only the DFT relaxation tells the two apart. There Ho is trivalent, with its 4f electrons held in the core, so their levels are left out of the gap.", "check_against_measurements": "This method missed its check: for six elements, differences between mean shifts were 0.32 V off, where 0.25 was allowed and predicting no change gives 0.44. That supports a large change's direction, and not its size. The other quantities are unchecked. No measured shift was compared for Ho. No measured shift was compared for In.", "limits": "There is no silicon channel, gate metal or fixed charge, and the layer was put at the interface by hand. The potentials have no explicit long-range electrostatics. PET-MAD's energies favour large dipoles more than r²SCAN's do, so it probably exaggerates differences between layers. The slab's free faces can set its gap. The melt's height is fixed by an assumed volume for each oxide, which the added thickness mostly repeats.", "note": "This is one small glass. Its step scatters from glass to glass by 0.6 to 1.2 V, depending on the layer, so only the mean of many is a prediction. A state's shares are as our DFT code divides it among the atoms, and another division would give other shares.", "caution": "Some of these results are doubtful; see the notes after them.", "zero_of_the_shifts": "The blank only adds HfO₂ to HfO₂, which should shift nothing, yet its vacuum step lies 0.26 ± 0.05 V from that of the stack with no layer, for an unknown cause. So the zero of these shifts is unsure by about that much, and those from the blank were mostly more negative than the measured ones. This layer's mean shift is negative from the blank and positive from the stack with no layer, so the calculation doesn't show which way it moves a threshold.", "threshold_shift_of_all_cells_V": {"mean": -0.193, "standard_error": 0.067, "cells": 126, "mean_from_the_stack_with_no_layer": 0.059}, "r2SCAN": {"vacuum_step_hafnia_less_silica_eV": -1.01, "slab_gap_eV": 3.517, "highest_filled_state_shares": {"O": 0.95, "Si": 0.0, "Hf": 0.01, "In": 0.04, "Ho": 0.0}, "lowest_empty_state_shares": {"O": 0.59, "Si": 0.04, "Hf": 0.07, "In": 0.29, "Ho": 0.01}, "threshold_shift_V": -0.256, "largest_force_left_eV_per_angstrom": 0.115, "dopants": {"Ho": {"effective_coordination_number": 6.54, "oxygen_bond_angstrom": 2.297, "share_of_its_oxygens_on_Si": 0.29, "share_of_its_oxygens_on_Hf": 0.71}, "In": {"effective_coordination_number": 4.68, "oxygen_bond_angstrom": 2.106, "share_of_its_oxygens_on_Si": 0.38, "share_of_its_oxygens_on_Hf": 0.71}}, "Si_O_Si_bridges": 42, "oxygens_on_one_Si": 12, "O_O_bonds": 0}, "structure_from_the_learned_potentials": {"cell_angstrom": [10.5, 10.5, 29.0], "elements": "O O Si O O O O O O Si Si O Si Si Si O O O Si O O O Si O O O Si Si O O Si O O O Si O Si O O Si O O O O O Si O Si O Si Si O O Si Si Si O O O O O Si O O O O Si Si O O O O Hf O O Hf Hf O O Hf O O O Hf O O O O O O O O O Hf O O O Hf Hf O O Hf O Hf O O Hf O Hf O Hf O O O Hf O Hf Hf O O O O O Hf Hf O Hf Hf Hf Hf O O O O O O Hf O O O O Hf O O In O Ho O O Ho O O In O In In O In O O In O O O", "tags": "01111011100000101111101111100001011011100010001001100011011011101101010121122121111122211211222211222111122221212111122222112112111111221122222211111111111111111111", "positions_angstrom": [[4.499, 5.243, 8.073], [1.466, 2.153, 9.913], [5.351, 0.155, 13.986], [9.318, 9.4, 12.932], [3.715, 8.601, 12.038], [5.368, 9.921, 7.902], [5.446, 9.117, 14.292], [10.171, 0.242, 10.779], [0.242, 5.968, 10.47], [0.792, 3.009, 8.723], [7.914, 2.068, 6.449], [8.447, 5.785, 8.582], [2.76, 0.124, 5.708], [0.438, 2.083, 5.938], [9.382, 5.219, 9.878], [2.792, 8.955, 5.295], [1.715, 7.008, 13.052], [8.537, 8.433, 10.542], [0.607, 6.967, 11.755], [10.293, 3.835, 14.179], [1.25, 8.271, 10.964], [0.823, 3.657, 5.554], [7.415, 7.219, 10.563], [5.967, 1.226, 9.903], [7.68, 0.208, 11.452], [5.664, 4.494, 10.258], [1.408, 7.797, 14.462], [3.788, 9.513, 8.096], [1.086, 4.467, 8.004], [6.609, 2.054, 5.444], [2.963, 7.455, 6.126], [8.166, 5.772, 10.926], [4.731, 3.863, 5.818], [4.809, 6.305, 13.129], [5.157, 5.793, 9.473], [4.02, 1.155, 5.29], [0.408, 2.355, 13.988], [9.14, 9.608, 15.75], [5.276, 0.557, 12.403], [8.201, 5.135, 7.125], [9.337, 1.757, 5.696], [6.716, 5.608, 6.556], [2.138, 0.178, 11.578], [8.079, 3.522, 7.153], [2.84, 0.066, 7.328], [6.01, 0.874, 8.318], [4.121, 6.56, 10.513], [5.057, 2.26, 5.976], [9.622, 5.495, 6.355], [0.959, 1.202, 11.157], [4.675, 7.329, 11.842], [3.342, 8.028, 7.603], [1.396, 0.926, 5.248], [5.08, 5.308, 6.544], [2.59, 9.228, 11.033], [9.886, 9.987, 14.324], [7.493, 1.018, 7.639], [0.949, 9.43, 14.405], [3.507, 7.215, 18.003], [1.676, 6.366, 6.143], [6.35, 6.948, 9.33], [6.439, 1.212, 11.472], [9.88, 3.676, 9.544], [4.261, 6.503, 5.745], [3.359, 9.503, 9.646], [7.172, 4.728, 18.104], [0.707, 5.04, 6.492], [8.97, 9.802, 11.387], [0.707, 1.94, 7.52], [8.344, 2.665, 15.84], [5.08, 1.998, 7.589], [0.72, 2.198, 12.392], [9.087, 4.59, 22.213], [6.706, 0.91, 14.597], [9.087, 5.164, 19.983], [3.835, 2.003, 23.318], [7.335, 2.004, 23.32], [0.992, 10.227, 17.763], [5.584, 5.952, 23.693], [0.487, 0.759, 19.483], [9.093, 10.45, 19.95], [5.43, 7.119, 16.331], [8.149, 7.314, 14.871], [5.493, 8.403, 17.942], [0.331, 8.726, 21.937], [9.088, 3.148, 23.742], [3.835, 8.726, 21.934], [7.427, 4.836, 13.815], [5.511, 9.943, 20.068], [3.839, 6.004, 21.734], [4.087, 0.782, 14.791], [2.11, 10.001, 20.111], [7.329, 8.725, 21.935], [9.08, 9.838, 22.22], [7.333, 6.006, 21.734], [9.08, 0.704, 23.692], [2.595, 4.455, 16.035], [2.079, 3.41, 18.279], [5.583, 9.842, 22.223], [7.339, 3.476, 21.926], [2.084, 3.145, 23.736], [9.314, 5.618, 14.285], [5.505, 7.253, 19.582], [5.707, 3.422, 18.231], [5.628, 4.772, 20.119], [0.335, 6.006, 21.733], [5.588, 4.592, 22.211], [5.584, 0.707, 23.699], [0.332, 7.249, 23.323], [7.65, 2.059, 18.306], [3.833, 7.25, 23.323], [5.646, 3.081, 16.256], [9.079, 8.394, 23.747], [3.226, 1.879, 17.401], [0.47, 6.0, 19.592], [0.218, 7.052, 15.253], [6.82, 2.994, 14.554], [0.333, 2.003, 23.317], [2.083, 5.95, 23.689], [3.837, 3.474, 21.924], [2.083, 0.703, 23.69], [0.331, 0.755, 21.733], [7.624, 7.478, 18.123], [7.163, 0.58, 19.559], [7.33, 7.25, 23.324], [2.083, 7.166, 20.06], [9.11, 7.48, 16.719], [2.083, 9.837, 22.218], [7.22, 6.049, 19.576], [3.801, 6.007, 19.663], [0.206, 2.29, 18.264], [2.11, 4.672, 20.067], [2.225, 1.995, 19.773], [3.872, 9.776, 17.892], [3.841, 0.755, 21.736], [2.083, 8.393, 23.746], [3.786, 0.701, 19.449], [1.667, 1.969, 14.947], [7.33, 0.756, 21.736], [0.335, 3.475, 21.922], [5.58, 8.397, 23.752], [2.087, 4.589, 22.211], [9.084, 5.952, 23.691], [5.586, 3.15, 23.738], [3.638, 2.858, 15.272], [4.96, 3.513, 13.808], [2.474, 0.09, 16.102], [0.007, 7.506, 18.271], [0.634, 4.811, 18.017], [9.146, 3.744, 17.614], [9.817, 6.722, 12.688], [6.324, 7.645, 11.741], [7.874, 0.715, 16.404], [6.81, 10.032, 17.754], [3.543, 6.2, 16.181], [6.233, 7.28, 14.393], [6.91, 2.584, 12.225], [1.934, 8.541, 18.525], [3.95, 4.483, 18.262], [9.863, 1.101, 14.285], [5.907, 4.49, 12.231], [9.08, 5.529, 16.359], [5.406, 1.917, 19.518], [2.699, 7.978, 15.413]]}, "structure_after_r2SCAN": {"cell_angstrom": [10.5, 10.5, 29.0], "elements": "O O Si O O O O O O Si Si O Si Si Si O O O Si O O O Si O O O Si Si O O Si O O O Si O Si O O Si O O O O O Si O Si O Si Si O O Si Si Si O O O O O Si O O O O Si Si O O O O Hf O O Hf Hf O O Hf O O O Hf O O O O O O O O O Hf O O O Hf Hf O O Hf O Hf O O Hf O Hf O Hf O O O Hf O Hf Hf O O O O O Hf Hf O Hf Hf Hf Hf O O O O O O Hf O O O O Hf O O In O Ho O O Ho O O In O In In O In O O In O O O", "tags": "01111011100000101111101111100001011011100010001001100011011011101101010121122121111122211211222211222111122221212111122222112112111111221122222211111111111111111111", "positions_angstrom": [[4.499, 5.243, 8.073], [1.449, 2.103, 9.895], [5.332, -0.164, 13.796], [9.218, 9.152, 12.799], [3.699, 8.471, 12.024], [5.368, 9.921, 7.902], [5.467, 8.792, 14.063], [10.188, 0.104, 10.724], [0.251, 5.883, 10.38], [0.792, 3.009, 8.723], [7.914, 2.068, 6.449], [8.447, 5.785, 8.582], [2.76, 0.124, 5.708], [0.438, 2.083, 5.938], [9.371, 5.152, 9.848], [2.792, 8.955, 5.295], [1.777, 6.727, 12.958], [8.539, 8.267, 10.43], [0.643, 6.793, 11.705], [10.242, 3.514, 14.194], [1.256, 8.149, 10.97], [0.823, 3.657, 5.554], [7.409, 7.079, 10.53], [5.932, 1.241, 9.874], [7.682, 0.042, 11.232], [5.677, 4.391, 10.203], [1.379, 7.478, 14.368], [3.788, 9.513, 8.096], [1.086, 4.467, 8.004], [6.609, 2.054, 5.444], [2.963, 7.455, 6.126], [8.162, 5.638, 10.911], [4.731, 3.863, 5.818], [4.769, 6.109, 13.107], [5.147, 5.714, 9.48], [4.02, 1.155, 5.29], [0.383, 2.057, 13.948], [9.118, 9.323, 15.622], [5.282, 0.318, 12.235], [8.201, 5.135, 7.125], [9.337, 1.757, 5.696], [6.716, 5.608, 6.556], [2.135, 0.068, 11.547], [8.079, 3.522, 7.153], [2.84, 0.066, 7.328], [6.01, 0.874, 8.318], [4.102, 6.437, 10.524], [5.057, 2.26, 5.976], [9.622, 5.495, 6.355], [0.962, 1.088, 11.104], [4.651, 7.186, 11.868], [3.342, 8.028, 7.603], [1.396, 0.926, 5.248], [5.08, 5.308, 6.544], [2.591, 9.116, 11.017], [9.836, 9.684, 14.195], [7.493, 1.018, 7.639], [0.878, 9.08, 14.242], [3.54, 6.57, 17.704], [1.676, 6.366, 6.143], [6.324, 6.865, 9.316], [6.458, 1.046, 11.395], [9.86, 3.614, 9.505], [4.261, 6.503, 5.745], [3.37, 9.442, 9.646], [7.032, 4.159, 17.796], [0.707, 5.04, 6.492], [8.973, 9.638, 11.268], [0.707, 1.94, 7.52], [8.288, 2.29, 15.676], [5.08, 1.998, 7.589], [0.741, 2.064, 12.356], [9.008, 3.818, 21.923], [6.685, 0.591, 14.383], [9.017, 4.457, 19.646], [3.757, 1.231, 23.028], [7.257, 1.232, 23.03], [0.96, 9.594, 17.477], [5.506, 5.18, 23.403], [0.377, 0.024, 19.206], [8.996, 9.741, 19.651], [5.523, 6.76, 16.098], [8.269, 7.062, 14.772], [5.46, 7.857, 17.835], [0.253, 7.954, 21.647], [9.009, 2.375, 23.452], [3.756, 7.953, 21.644], [7.388, 4.639, 13.772], [5.469, 9.205, 19.746], [3.76, 5.232, 21.445], [4.033, 0.422, 14.57], [2.032, 9.261, 19.82], [7.251, 7.952, 21.645], [9.001, 9.066, 21.93], [7.254, 5.233, 21.445], [9.002, -0.068, 23.403], [2.648, 4.239, 15.443], [1.939, 2.672, 18.168], [5.504, 9.07, 21.933], [7.261, 2.703, 21.637], [2.006, 2.373, 23.446], [9.353, 5.321, 14.237], [5.415, 6.537, 19.375], [5.604, 2.783, 18.032], [5.549, 4.043, 19.831], [0.257, 5.234, 21.443], [5.509, 3.82, 21.922], [5.505, -0.065, 23.409], [0.253, 6.477, 23.033], [7.562, 1.514, 18.117], [3.755, 6.478, 23.033], [5.554, 2.529, 16.046], [9.0, 7.621, 23.457], [3.178, 1.249, 17.291], [0.417, 5.34, 19.325], [0.272, 6.678, 15.214], [6.807, 2.698, 14.401], [0.255, 1.23, 23.027], [2.004, 5.178, 23.399], [3.759, 2.702, 21.635], [2.005, -0.069, 23.4], [0.252, -0.017, 21.444], [7.578, 6.977, 18.067], [7.08, -0.05, 19.291], [7.251, 6.477, 23.034], [2.059, 6.458, 19.737], [9.051, 7.125, 16.671], [2.004, 9.065, 21.928], [7.136, 5.396, 19.318], [3.732, 5.31, 19.348], [0.046, 1.65, 18.112], [2.007, 3.957, 19.83], [2.079, 1.27, 19.623], [3.813, 9.177, 17.637], [3.762, -0.017, 21.446], [2.004, 7.62, 23.456], [3.679, 0.045, 19.204], [1.605, 1.601, 14.925], [7.252, -0.017, 21.446], [0.257, 2.703, 21.633], [5.502, 7.624, 23.462], [2.008, 3.817, 21.922], [9.005, 5.18, 23.401], [5.507, 2.377, 23.448], [3.589, 2.496, 15.041], [4.949, 3.228, 13.638], [2.491, -0.405, 15.888], [-0.042, 6.946, 18.15], [0.617, 4.17, 17.738], [9.074, 3.26, 17.445], [9.883, 6.475, 12.657], [6.325, 7.45, 11.742], [7.757, 0.329, 16.207], [6.753, 9.485, 17.472], [3.679, 5.879, 15.702], [6.387, 7.004, 14.216], [6.96, 2.38, 12.179], [1.938, 7.864, 18.171], [3.794, 3.765, 17.994], [9.841, 0.791, 14.096], [5.878, 4.297, 12.164], [9.024, 5.19, 16.293], [5.32, 1.225, 19.297], [2.68, 7.74, 15.295]]}, "notes_on_the_results": {"known_limit": "Where our DFT code holds a lanthanide's 4f shell in the core, it uses pslibrary's PAW files with an added f projector. That projector was set by agreement with VASP, so a repeat in VASP isn't wholly independent. "}, "run_times": ["melt and quench of 2 cells with the learned potential PET-MAD, 64 runs (164 atoms): 1,989 to 6,169 s each on 4 vCPUs (AMD EPYC, Intel Xeon).", "r²SCAN relaxation in our DFT code, 128 runs (164 atoms): 141 to 1,187 s each on 16 vCPUs (AMD EPYC, Intel Xeon).", "HSE06 single point in our DFT code, 4 runs (164 atoms): 423 to 1,317 s each on 16 vCPUs (AMD EPYC, Intel Xeon)."]}